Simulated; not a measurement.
{"formula": "La2SeF4", "space_group": "P4_2/mnm", "property": "band gap", "method": {"name": "HSE06, without phonons or spin–orbit coupling, but for the values that name the coupling", "program": "dft", "known_error": "In our tests on crystals other than halides to which it gave 4 to 6 eV, HSE06 missed 14 measured band gaps by 0.4 eV on average, nearly always too narrow, and 28 edges of absorption by as much, either way."}, "structure": {"cell": {"a": 7.636, "c": 4.001}, "sites": [["La", "4f", 0.279, 0.279, 0], ["Se", "2a", 0, 0, 0], ["F", "8i", 0.1693, 0.5889, 0]], "relaxed_in": "r²SCAN", "starting_structure": "a calculated one from the Alexandria database"}, "values": {"band_gap_eV": 4.56, "gap_type": "direct", "valence_top_at": "Γ", "conduction_bottom_at": "Γ", "least_direct_gap_eV": 4.56, "band_gap_with_spin_orbit_eV": 4.55}, "ground_state": {"method": "r²SCAN", "program": "dft", "energy_above_hull_meV_per_atom": 43, "band_gap_eV": 3.7, "magnetic_order": "none"}, "notes_on_the_results": {"notes": ["The gap with spin–orbit coupling is HSE06's, less the 0.01 eV that the coupling takes from the gap in r²SCAN on this structure.", "The remaining notes are on the crystal's structure and ground state.", "The crystal lies 43 meV per atom above another structure of this formula, one built by analogy with a form of Ce₂SeF₄, in space group R-3m."]}, "run_times": {"this_property": ["HSE06 single point with band energies (14 atoms, 45 k-points, bands at 5 k-points): 20 s on 16 vCPUs (AMD EPYC).", "r²SCAN+SOC single point with band energies (14 atoms, 54 k-points, with a search for the band edges over many further k-points): 10 s on 16 vCPUs (AMD EPYC).", "Together these used 8.0 vCPU-minutes.", "Of these, the runs added for a study of the band edges with spin–orbit coupling (methods run: r²SCAN+SOC) used 2.7 vCPU-minutes.", "A calculation may also rest on runs that weren't added for it."]}}